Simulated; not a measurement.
{"formula": "Pt2Zn3Sn2", "space_group": "P6_3/mmc", "property": "electric field gradients and quadrupole couplings", "method": {"name": "r²SCAN", "program": "dft", "known_error": "These runs use's own PAW data, which differ from the ground state's."}, "notes": ["The gradients are for atoms at rest. Vzz is the tensor's principal value of largest size. A coupling is the size of eQVzz/h, for the isotope's tabulated quadrupole moment Q (Stone, IAEA, INDC(NDS)-0833, 2021). A site's number counts its element's sites in the structure's order.", "Spin–orbit coupling is left out, which can move the gradients at and beside Pt and Sn. In our tests it moved some heavy elements' by next to nothing, and Bi's in Bi₂Se₃ by over half."], "caution": "Some of these results are doubtful; see the notes after them.", "values": {"sites": {"Pt1": {"Vzz_1e21_V_per_m2": -8.31, "asymmetry": 0.0, "Vzz_axis": "along c (towards a neighbouring Zn)"}, "Pt2": {"Vzz_1e21_V_per_m2": -0.62, "asymmetry": 0.0, "Vzz_axis": "along c (towards a neighbouring Sn)"}, "Zn1": {"Vzz_1e21_V_per_m2": 12.5, "asymmetry": 0.0, "isotope": "67Zn", "quadrupole_coupling_size_MHz": 37.0, "highest_NQR_line_MHz": 11.1}, "Zn2": {"Vzz_1e21_V_per_m2": -4.53, "asymmetry": 0.0, "isotope": "67Zn", "quadrupole_coupling_size_MHz": 13.4, "highest_NQR_line_MHz": 4.01}, "Sn": {"Vzz_1e21_V_per_m2": -1.88, "asymmetry": 0.0}}}, "structure": {"cell": {"a": 4.341, "c": 15.566}, "sites": [["Pt", "2a", 0, 0, 0], ["Pt", "2c", "1/3", "2/3", 0.25], ["Zn", "2d", "1/3", "2/3", 0.75], ["Zn", "4e", 0, 0, 0.1689], ["Sn", "4f", "1/3", "2/3", 0.0725]], "relaxed_in": "r²SCAN", "starting_structure": "a calculated one from the Materials Project"}, "ground_state": {"method": "r²SCAN", "program": "dft", "energy_above_hull_meV_per_atom": 0, "magnetic_order": "none"}, "notes_on_the_results": {"notes": ["At Pt2, a coarser mesh of k-points changes the gradient by 20%.", "By Löwdin's projections in the DFT code, Pt1's d orbitals hold 9.10 electrons, and dxy + dx²−y² − (dxz + dyz)/2 − dz² is −0.03, with z along the axis of Vzz; Pt2's d orbitals hold 9.29 electrons, and dxy + dx²−y² − (dxz + dyz)/2 − dz² is +0.09, with z along the axis of Vzz. These counts move charge from anions to cations, so they compare only between sites with like neighbours, and to about 0.03 electron. A positive imbalance makes Vzz more positive, but uneven p orbitals, which aren't counted, often outweigh it.", "The gradient at Pt1 and Pt2 is what is left of large parts that cancel.", "At Zn1, Zn2 and Sn, a coarser mesh of k-points may change the gradient by up to a quarter, or by 0.04 × 10²¹ V/m² where it is small.", "We haven't compared a gradient at Pt1 and Pt2 with measurement, so the known error doesn't cover it."]}, "run_times": {"this_property": ["r²SCAN single point with electric field gradients (14 atoms, 900 k-points): 26 s on 4 vCPUs (AMD EPYC).", "r²SCAN single point with electric field gradients on a coarser k-mesh as a check (14 atoms, 576 k-points): 27 s on 4 vCPUs (Intel Xeon).", "r²SCAN single point (14 atoms, 576 k-points): 46 s on 4 vCPUs (AMD EPYC).", "Together these used 6.6 vCPU-minutes."]}}